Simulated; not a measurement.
{"formula": "Cs3Cu2Br5", "space_group": "Pnma", "property": "phonon spectrum", "method": {"name": "harmonic phonons by finite displacements in r²SCAN+rVV10", "program": "The DFT code for the forces and phonopy 4.13 for the interpolation, with our own scripts for the force constants and sums", "known_error": "In our tests of r²SCAN on insulators without moments, the highest optical frequency at Γ, without any longitudinal shift, was typically 1.3% from the measured one (91 crystals) and the entropy at 298 K 1.2% (62), with nine in ten within about 6 and 4%, but one soft polar mode was 30% too low."}, "notes": ["The force constants are from frozen waves at 8 distinct wavevectors, on a superlattice that is at least 19 Å across.", "The LO–TO splitting is from Born charges and ε∞ found by perturbation theory with r²SCAN.", "The sums over the modes are given whether or not the crystal survives to each temperature, and leave out anharmonicity and thermal expansion.", "An instability between the calculated wavevectors could be missed, as could a weak one to a uniform strain.", "The Debye temperature is that of a Debye spectrum with the same mean frequency, and can lie far from the usual one, which rests on the sound waves.", "The dispersion's lines are in the reciprocal axes of the conventional cell, and run from Γ up to the wave that doubles the primitive cell. A point with * is interpolated, which is least sure for the lowest branches, and can make a real mode imaginary. At ζ = 0 the longitudinal modes have their shift for that direction. Only the lowest and the highest modes are listed, and … stands for the rest.", "Wavevectors q are in the reciprocal axes of the conventional cell.", "The remaining notes are on the crystal's structure and ground state.", "r²SCAN+rVV10 puts Cu's and Ag's filled d levels too high, so such a compound's gap is typically 1 to 2 eV too narrow, and can close."], "values": {"has_imaginary_modes": false, "highest_frequency_cm-1": 238, "optical_frequencies_at_gamma_cm-1": [21, 21, 23, 24, 26, 28, 30, 31, 31, 32, 33, 33, 34, 34, 35, 35, 35, 37, 38, 39, 40, 41, 41, 42, 42, 43, 44, 44, 46, 48, 49, 51, 51, 51, 52, 53, 54, 55, 55, 55, 56, 56, 57, 57, 58, 58, 59, 59, 60, 62, 62, 63, 66, 66, 67, 67, 67, 67, 68, 68, 69, 69, 69, 72, 73, 74, 74, 75, 75, 75, 76, 78, 78, 79, 79, 80, 80, 81, 81, 81, 82, 85, 85, 87, 88, 91, 92, 92, 92, 92, 94, 94, 95, 110, 111, 111, 112, 170, 171, 171, 172, 172, 173, 173, 174, 192, 192, 195, 195, 207, 208, 208, 208, 234, 234, 235, 238], "frequencies_at_zone_boundary_cm-1": {"q = (0, 0, 1/2)": [13, 13, 15, 15, 24, 24, 27, 27, 30, 30, 30, 30, 33, 33, 34, 34, 37, 37, 38, 38, 38, 38, 38, 38, 39, 39, 41, 41, 43, 43, 45, 45, 48, 48, 49, 49, 51, 51, 53, 53, 54, 54, 55, 55, 56, 56, 57, 57, 59, 59, 60, 60, 61, 61, 66, 66, 66, 66, 67, 67, 67, 67, 70, 70, 71, 71, 72, 72, 74, 74, 76, 76, 77, 77, 78, 78, 79, 79, 79, 79, 83, 83, 84, 84, 86, 86, 90, 90, 91, 91, 91, 91, 92, 92, 94, 94, 111, 111, 113, 113, 169, 169, 172, 172, 173, 173, 173, 173, 192, 192, 195, 195, 207, 207, 211, 211, 234, 234, 236, 236], "q = (0, 1/2, 0)": [15, 15, 18, 18, 24, 24, 28, 28, 30, 30, 31, 31, 32, 32, 34, 34, 36, 36, 38, 38, 39, 39, 40, 40, 41, 41, 44, 44, 46, 46, 48, 48, 49, 49, 50, 50, 52, 52, 53, 53, 53, 53, 57, 57, 57, 57, 58, 58, 58, 58, 59, 59, 62, 62, 62, 62, 66, 66, 68, 68, 68, 68, 68, 68, 70, 70, 70, 70, 73, 73, 73, 73, 75, 75, 78, 78, 79, 79, 81, 81, 81, 81, 81, 81, 86, 86, 89, 89, 90, 90, 91, 91, 94, 94, 98, 98, 111, 111, 112, 112, 170, 170, 171, 171, 173, 173, 173, 173, 195, 195, 197, 197, 208, 208, 208, 208, 234, 234, 236, 236], "q = (1/2, 0, 0)": [19, 19, 20, 20, 24, 24, 28, 28, 30, 30, 31, 31, 32, 32, 32, 32, 34, 34, 39, 39, 40, 40, 40, 40, 42, 42, 43, 43, 46, 46, 47, 47, 50, 50, 50, 50, 52, 52, 53, 53, 54, 54, 54, 54, 56, 56, 58, 58, 59, 59, 60, 60, 62, 62, 63, 63, 63, 63, 65, 65, 66, 66, 69, 69, 70, 70, 72, 72, 72, 72, 76, 76, 76, 76, 77, 77, 78, 78, 79, 79, 83, 83, 84, 84, 87, 87, 90, 90, 92, 92, 92, 92, 92, 92, 97, 97, 110, 110, 112, 112, 170, 170, 172, 172, 173, 173, 174, 174, 192, 192, 195, 195, 208, 208, 210, 210, 234, 234, 236, 236], "q = (0, 1/2, 1/2)": [20, 20, 23, 23, 25, 25, 27, 27, 28, 28, 32, 32, 35, 35, 36, 36, 36, 36, 39, 39, 40, 40, 40, 40, 42, 42, 43, 43, 46, 46, 46, 46, 48, 48, 50, 50, 51, 51, 51, 51, 54, 54, 55, 55, 57, 57, 57, 57, 58, 58, 60, 60, 62, 62, 62, 62, 66, 66, 66, 66, 69, 69, 69, 69, 71, 71, 71, 71, 73, 73, 74, 74, 75, 75, 75, 75, 78, 78, 79, 79, 82, 82, 85, 85, 87, 87, 88, 88, 91, 91, 91, 91, 92, 92, 97, 97, 112, 112, 112, 112, 169, 169, 173, 173, 173, 173, 174, 174, 195, 195, 196, 196, 207, 207, 210, 210, 234, 234, 235, 235], "q = (1/2, 0, 1/2)": [21, 21, 22, 22, 25, 25, 29, 29, 31, 31, 31, 31, 34, 34, 35, 35, 37, 37, 38, 38, 38, 38, 39, 39, 41, 41, 43, 43, 46, 46, 47, 47, 49, 49, 50, 50, 52, 52, 52, 52, 54, 54, 56, 56, 57, 57, 57, 57, 58, 58, 59, 59, 62, 62, 62, 62, 64, 64, 65, 65, 66, 66, 67, 67, 69, 69, 73, 73, 74, 74, 76, 76, 77, 77, 77, 77, 80, 80, 80, 80, 82, 82, 84, 84, 88, 88, 88, 88, 90, 90, 92, 92, 92, 92, 96, 96, 111, 111, 112, 112, 170, 170, 172, 172, 173, 173, 174, 174, 192, 192, 195, 195, 208, 208, 210, 210, 235, 235, 235, 235], "q = (1/2, 1/2, 0)": [22, 22, 22, 22, 25, 25, 25, 25, 30, 30, 30, 30, 35, 35, 35, 35, 38, 38, 38, 38, 40, 40, 40, 40, 46, 46, 46, 46, 48, 48, 48, 48, 49, 49, 49, 49, 52, 52, 52, 52, 55, 55, 55, 55, 58, 58, 58, 58, 59, 59, 59, 59, 62, 62, 62, 62, 65, 65, 65, 65, 68, 68, 68, 68, 70, 70, 70, 70, 72, 72, 72, 72, 74, 74, 74, 74, 79, 79, 79, 79, 82, 82, 82, 82, 88, 88, 88, 88, 92, 92, 92, 92, 95, 95, 95, 95, 111, 111, 111, 111, 171, 171, 171, 171, 174, 174, 174, 174, 195, 195, 195, 195, 209, 209, 209, 209, 235, 235, 235, 235], "q = (1/2, 1/2, 1/2)": [22, 22, 22, 22, 29, 29, 29, 29, 30, 30, 30, 30, 35, 35, 35, 35, 38, 38, 38, 38, 41, 41, 41, 41, 45, 45, 45, 45, 48, 48, 48, 48, 50, 50, 50, 50, 53, 53, 53, 53, 54, 54, 54, 54, 56, 56, 56, 56, 59, 59, 59, 59, 63, 63, 63, 63, 65, 65, 65, 65, 67, 67, 67, 67, 70, 70, 70, 70, 72, 72, 72, 72, 74, 74, 74, 74, 79, 79, 79, 79, 82, 82, 82, 82, 88, 88, 88, 88, 90, 90, 90, 90, 95, 95, 95, 95, 112, 112, 112, 112, 171, 171, 171, 171, 174, 174, 174, 174, 195, 195, 195, 195, 209, 209, 209, 209, 234, 234, 234, 234]}, "dispersion_cm-1": {"(ζ, 0, 0)": {"ζ = 0": [0, 0, 0, 21, 21, 23, 24, 26, 28, 30, 31, 31, 32, 33, 33, 33, 34, "…", 211, 234, 234, 235, 238], "ζ = 1/4*": [10, 11, 20, 22, 23, 25, 25, 26, 27, 31, 31, 31, 32, 32, 33, "…", 211, 234, 234, 235, 237], "ζ = 1/2": [19, 19, 20, 20, 24, 24, 28, 28, 30, 30, 31, 31, 32, 32, 33, 33, 34, 34, 39, 39, 40, 40, 41, 41, 42, 42, 43, 43, 46, 46, "…", 195, 195, 208, 208, 210, 210, 234, 234, 236, 236]}, "(0, ζ, 0)": {"ζ = 0": [0, 0, 0, 21, 21, 23, 24, 26, 28, 30, 31, 31, 31, 33, 33, 33, 34, "…", 208, 234, 234, 235, 238], "ζ = 1/4*": [8, 9, 20, 20, 23, 24, 25, 27, 29, 29, 30, 32, 32, 33, 34, "…", 208, 208, 234, 235, 235, 237], "ζ = 1/2": [15, 15, 18, 18, 24, 24, 28, 28, 30, 30, 31, 31, 32, 32, 34, 34, 36, 36, 38, 38, 39, 39, 40, 40, 41, 41, 44, 44, 46, 46, "…", 197, 197, 208, 208, 208, 208, 234, 234, 236, 236]}, "(0, 0, ζ)": {"ζ = 0": [0, 0, 0, 21, 21, 23, 24, 26, 28, 30, 31, 31, 31, 33, 33, 34, 34, "…", 213, 234, 235, 235, 238], "ζ = 1/4*": [7, 8, 15, 19, 22, 22, 25, 25, 31, 31, 31, 32, 32, 32, 33, "…", 212, 234, 234, 235, 238], "ζ = 1/2": [13, 13, 15, 15, 24, 24, 27, 27, 30, 30, 30, 30, 33, 33, 34, 34, 37, 37, 38, 38, 38, 38, 38, 38, 39, 39, 41, 41, 43, 43, 45, 45, "…", 195, 195, 207, 207, 211, 211, 234, 234, 237, 237]}}, "density_of_states": {"bin_width_cm-1": 20, "percent_of_modes": [1, 17, 24, 23, 14, 3, 0, 0, 7, 3, 3, 3]}, "mean_frequency_cm-1": 83, "mean_frequency_by_element_cm-1": {"Cs": 55, "Cu": 111, "Br": 89}, "debye_temperature_of_the_mean_frequency_K": 159, "widest_gap_cm-1": 56, "branch_groups": [{"branches": 96, "range_cm-1": [0, 102], "kinetic_energy_percent": {"Br": 48, "Cs": 37, "Cu": 15}}, {"branches": 4, "range_cm-1": [110, 113], "kinetic_energy_percent": {"Br": 53, "Cu": 44}}, {"branches": 8, "range_cm-1": [169, 174], "kinetic_energy_percent": {"Br": 86, "Cu": 14}}, {"branches": 4, "range_cm-1": [192, 199], "kinetic_energy_percent": {"Br": 51, "Cu": 49}}, {"branches": 4, "range_cm-1": [207, 213], "kinetic_energy_percent": {"Cu": 55, "Br": 45}}, {"branches": 4, "range_cm-1": [234, 238], "kinetic_energy_percent": {"Cu": 68, "Br": 32}}], "zero_point_energy_meV_per_atom": 15.5, "vibrational_free_energy_meV_per_atom": {"50 K": 13, "100 K": 2, "200 K": -36, "298 K": -85, "600 K": -280, "1000 K": -599}, "vibrational_entropy_J_per_K_mol_atoms": {"50 K": 13.8, "100 K": 27.2, "200 K": 43.1, "298 K": 52.8, "600 K": 70.1, "1000 K": 82.8}, "isochoric_heat_capacity_J_per_K_mol_atoms": {"50 K": 16.5, "100 K": 21.6, "200 K": 23.9, "298 K": 24.5, "600 K": 24.8, "1000 K": 24.9}, "isochoric_specific_heat_at_298_K_J_per_g_K": 0.264, "mean_on_site_force_constant_N_per_m": {"Cs": 27, "Cu": 66, "Br": 51}, "rms_displacement_along_one_axis_at_298_K_Å": {"Cs": 0.18, "Cu": 0.203, "Br": 0.183}, "rms_displacement_along_one_axis_at_0_K_Å": {"Cs": 0.053, "Cu": 0.063, "Br": 0.058}, "rms_displacement_by_axis_at_298_K_Å": {"Cs": {"a": 0.183, "b": 0.168, "c": 0.189}, "Cu": {"a": 0.2, "b": 0.233, "c": 0.172}, "Br": {"a": 0.185, "b": 0.184, "c": 0.18}}}, "structure": {"cell": {"a": 9.516, "b": 10.893, "c": 13.347}, "sites": [["Cs", "4c", 0.0941, 0.25, 0.0505], ["Cs", "8d", 0.0464, 0.5111, 0.321], ["Cu", "4c", 0.207, 0.25, 0.4508], ["Cu", "4c", 0.2548, 0.25, 0.6316], ["Br", "4c", 0.1671, 0.25, 0.7948], ["Br", "4c", 0.2972, 0.25, 0.285], ["Br", "4c", 0.4628, 0.25, 0.0113], ["Br", "8d", 0.1926, 0.561, 0.0503]], "relaxed_in": "r²SCAN+rVV10", "starting_structure": "a measured one from the Crystallography Open Database"}, "ground_state": {"method": "r²SCAN+rVV10", "program": "dft", "energy_above_hull_meV_per_atom": 0, "magnetic_order": "none"}, "notes_on_the_results": {"notes": ["The optical frequencies at Γ are without the shift of the longitudinal modes, which takes none above the highest.", "The zone's boundary is listed only where a wave doubles the cell. The softest mode there has 45% of its kinetic energy on Br, 40% on Cs and 15% on Cu, and moves the atoms mostly along b."]}, "run_times": {"this_property": ["r²SCAN+rVV10 single point, 152 runs: from 19 s (40 atoms, 16 k-points) to 3.5 min (80 atoms, 2×2×2 k-mesh) on 16 vCPUs, summing to 3.4 h.", "r²SCAN DFPT permittivity and Born charges with their ground state (40 atoms, 18 k-points, further k-points of its own for the field's response): 93 s on 16 vCPUs (Intel Xeon).", "phonopy, phonon spectrum and thermal properties from given force constants (40 atoms): 6 s on 4 vCPUs (AMD EPYC).", "phonopy, phonon density of states from given force constants (40 atoms): 2 s on 4 vCPUs (AMD EPYC).", "phonopy, phonon dispersion from given force constants (40 atoms): 2 s on 4 vCPUs (AMD EPYC).", "Together these used 54 vCPU-hours."]}}